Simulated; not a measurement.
{"formula": "Ca4InSn3", "space_group": "Pmm2", "property": "relaxed structure and formation energy", "method": {"name": "r²SCAN", "program": "dft", "known_error": "On alloys and other crystals with few anions or none in our tests, it missed measured formation enthalpies by 0.05 eV per atom and volumes by 1.5% on average. Its competing phases and elements may have used any of our builds. Put on one zero, their energies agreed within 0.13 meV per atom in nine of ten, but about one magnetic run in fifty ended in another state."}, "notes": ["A learned potential took the relaxation's first steps, and DFT finished it. No distortion of lower symmetry was looked for, except any that an order of spins or orbitals brings, so the crystal may be unstable against one.", "The values with spin–orbit coupling rest on a further run, with no atom moved. All the others leave it out.", "The hull is built from a list of measured and predicted phases of these elements, in the same method. Most of those were relaxed by a learned potential and then loosely by DFT, which in a few left the potential's cell as it was.", "The states at the Fermi level are averaged over about 0.1 eV.", "A label such as Ca1 counts that element's sites, in the structure's order.", "The formation energy is relative to fcc Ca, tetragonal In and grey Sn.", "Our list of phases has no other structure of this formula, so none was compared.", "r²SCAN puts grey tin, the reference for Sn, about 0.1 eV per atom too far below white tin, the metal (against the real difference in Mehl et al., arXiv:2010.07168). So a metal's formation energy can be about 0.1 eV too high for each Sn atom, as our fit to measured intermetallics also finds, with a wide scatter. That changes its energy above the hull only where elemental Sn is a competing phase."], "structure": {"cell": {"a": 4.46, "b": 4.774, "c": 11.489}, "sites": [["Ca", "1a", 0, 0, 0], ["Ca", "1b", 0, 0.5, 0.501], ["Ca", "1c", 0.5, 0, 0.7313], ["Ca", "1d", 0.5, 0.5, 0.2332], ["In", "1a", 0, 0, 0.2844], ["Sn", "1b", 0, 0.5, 0.7842], ["Sn", "1c", 0.5, 0, 0.4484], ["Sn", "1d", 0.5, 0.5, 0.9487]], "relaxed_in": "r²SCAN", "before_relaxation": {"source": "a guess, made by putting other elements into a known structure and scaling its cell", "space_group": "Pmm2", "cell": {"a": 4.426, "b": 4.784, "c": 11.498}, "sites": [["Ca", "1a", 0, 0, 0], ["Ca", "1b", 0, 0.5, 0.4868], ["Ca", "1c", 0.5, 0, 0.7185], ["Ca", "1d", 0.5, 0.5, 0.2249], ["In", "1a", 0, 0, 0.2774], ["Sn", "1b", 0, 0.5, 0.7741], ["Sn", "1c", 0.5, 0, 0.4308], ["Sn", "1d", 0.5, 0.5, 0.9401]]}}, "values": {"formation_energy_eV_per_atom": -0.725, "energy_above_hull_meV_per_atom": 0, "cohesive_energy_eV_per_atom": 3.29, "band_gap_eV": 0.0, "states_at_fermi_level_per_eV_per_atom": 0.23, "unenhanced_sommerfeld_coefficient_mJ_per_K2_per_mol_of_atoms": 0.53, "density_g_per_cm3": 4.29, "volume_Å3_per_atom": 30.58, "magnetic_order": "none", "formation_energy_with_spin_orbit_eV_per_atom": -0.728, "band_gap_with_spin_orbit_eV": 0.0, "states_at_fermi_level_with_spin_orbit_per_eV_per_atom": 0.23, "dimensions_of_bonding": 3, "is_polar": true, "nearest_neighbours_Å": {"In–Sn": 2.92, "Sn–Sn": 2.92, "Ca–Sn": 3.25, "Ca–In": 3.27}, "neighbours": {"Ca1": "1 In at 3.27 Å, 6 Sn (4 at 3.32 and 2 at 3.44 Å) and 2 Ca at 3.81 Å", "Ca2": "5 Sn (1 at 3.25 and 4 at 3.32 Å), 2 In at 3.45 Å and 2 Ca at 3.80 Å", "Ca3": "7 Sn (1 at 3.25, 4 at 3.32 and 2 at 3.46 Å) and 2 Ca at 3.81 Å", "Ca4": "3 Sn (1 at 3.27 and 2 at 3.44 Å), 4 In at 3.32 Å and 2 Ca at 3.80 Å", "In": "2 Sn at 2.92 Å (100° apart) and 7 Ca (1 at 3.27, 4 at 3.32 and 2 at 3.45 Å)", "Sn1 and Sn3": "2 Sn at 2.92 Å (99° apart) and 7 Ca at 3.25 to 3.46 Å", "Sn2": "2 In at 2.92 Å (100° apart) and 7 Ca (1 at 3.25, 4 at 3.32 and 2 at 3.44 Å)"}, "lowest_mixture_of_other_formulas": [{"formula": "CaSn", "space_group": "Cmcm", "share_of_atoms": 0.625, "formation_energy_eV_per_atom": -0.75, "structure_is_from": "the Materials Project"}, {"formula": "CaIn2", "space_group": "P6_3/mmc", "share_of_atoms": 0.188, "formation_energy_eV_per_atom": -0.594, "structure_is_from": "the Materials Project"}, {"formula": "Ca2Sn", "space_group": "Pnma", "share_of_atoms": 0.188, "formation_energy_eV_per_atom": -0.766, "structure_is_from": "the Materials Project"}], "energy_above_that_mixture_meV_per_atom": -2}, "notes_on_the_results": {"notes": ["No moments survive from a start with parallel spins."]}, "run_times": {"relaxation_and_ground_state": ["The learned potential PET-MAD, first guess at the structure, which DFT may not use (8 atoms): 9 s on 4 vCPUs (Intel Xeon).", "r²SCAN single point, 4 runs (8 atoms): from 21 s (128 k-points, light settings) to 44 s (40 k-points, spin-polarised) on 4 vCPUs (Intel Xeon), summing to 2.3 min.", "r²SCAN relaxation (8 atoms, 168 k-points, 5 steps): 7 s on 16 vCPUs (AMD EPYC).", "r²SCAN single point with band energies (8 atoms, 192 k-points, bands at 158 k-points): 6 s on 16 vCPUs (AMD EPYC).", "r²SCAN single point with density of states (8 atoms, 108 k-points, 864-point k-mesh for the density of states): 9 s on 16 vCPUs (AMD EPYC).", "r²SCAN+SOC single point with density of states (8 atoms, 108 k-points, 864-point k-mesh for the density of states): 32 s on 16 vCPUs (AMD EPYC).", "Together these used 24 vCPU-minutes."]}}